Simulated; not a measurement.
{"formula": "Cs2PaNpS4", "space_group": "P2/m", "property": "orbital make-up of the electronic states", "method": {"name": "r²SCAN+rVV10, with Löwdin's projections of the states", "program": "our DFT code", "known_error": "In our tests on 61 crystals, our DFT code and VASP agreed within 0.05 eV on a centre and 1 point on a share nine times in ten, but another choice of orbitals often changes a share by 10 to 60% of itself, and typically moves a centre by 0.1 eV, or by 0.3 for an early metal's d and 0.7 for a metal's p."}, "notes": ["Our DFT code projects the states on free atoms' orbitals, made orthogonal by Löwdin's method, and our own script averages over energy, so counts and shares are approximate.", "A shell's centre is the mean energy of the middle 80% of its filled states, over all its element's atoms, and its marks are the means around their 10% and 90% points. Its count includes its share of the bonds, so a formally empty shell has one too.", "Energies are from the Fermi level, and states are counted down to −12 eV, or −17 for Cs 5p, Pa 6d, Np 6d and S 3p. A shell may have gaps between its marks, so its centre is a mean and needn't be a level. Weight in a distant band can pull a mark far out, and the centre too.", "In reality the 5f states of Pa and Np are much changed by spin–orbit coupling and by correlation, which are left out, so their figures are only a rough guide.", "Densities of states are of both spins, and are converged to about 5%, except beside narrow peaks and in dips. Those at the Fermi level are averaged over about 0.1 eV, so beside a steep edge they take in its tail.", "The empty d shell of Cs isn't projected on, though those of Ca, Sr and Ba are. So the other atoms' figures take in part of that weight, and can read up to about a fifth higher than they would beside one of those three.", "The rest of the states lies in shells that aren't named, such as most elements' outer s, or in no orbital, as between the atoms. Most metals' empty p shells aren't projected on, so their neighbours' counts and shares take in part of that weight.", "The d shells of Pa and Np are wide enough to take in part of the neighbours' states, so their weight in the filled states and at the Fermi level can be too high.", "These states are calculated without spin–orbit coupling, which would split Cs 5p.", "The remaining notes are on the crystal's structure and ground state.", "Few compounds of Pa have been made, so a missing competing phase is likelier than usual.", "A partly filled 5f shell has several states in r²SCAN, and a calculation can end in one that is up to 0.1 eV per atom above the lowest, with another gap and another ranking of the magnetic orders.", "The ground state's moments on protactinium and neptunium are the spins alone, without the orbital moments that spin–orbit coupling brings. The real moments on protactinium and neptunium, and their order, may be quite different, or they may vanish.", "r²SCAN puts the filled 5f levels of protactinium and neptunium too high and the empty ones too low, which can close a gap.", "r²SCAN+rVV10 can give a metal moments that are too large, or that the real one lacks, and can choose the wrong order."], "caution": "The crystal's structure or ground state is in some doubt; see the notes after the results.", "values": {"filled_shells": {"Cs 5p": {"electrons_per_atom": 5.9, "centre_eV": -10.4, "lower_mark_eV": -11.0, "upper_mark_eV": -10.0}, "Pa 6d": {"electrons_per_atom": 2.5, "centre_eV": null, "lower_mark_eV": null, "upper_mark_eV": -1.0}, "Pa 5f": {"electrons_per_atom": 1.8, "centre_eV": -1.35, "lower_mark_eV": -3.9, "upper_mark_eV": -0.1}, "Np 6d": {"electrons_per_atom": 2.0, "centre_eV": null, "lower_mark_eV": null, "upper_mark_eV": -0.9}, "Np 5f": {"electrons_per_atom": 4.2, "centre_eV": -1.24, "lower_mark_eV": -2.5, "upper_mark_eV": -1.0}, "S 3p": {"electrons_per_atom": 4.7, "centre_eV": -4.03, "lower_mark_eV": -5.1, "upper_mark_eV": -3.3}}, "states_at_the_fermi_level_per_eV_per_atom": 0.37, "mean_states_per_eV_per_atom_in_ranges_from_the_fermi_level": {"−1.5 to 0 eV": 0.5, "−0.3 to 0 eV": 0.47, "0 to 0.3 eV": 0.4, "0 to 1.5 eV": 1.4}, "shares_at_the_fermi_level_percent": {"Pa 5f": 46, "Np 6d": 18, "Pa 6d": 13, "Np 5f": 9, "S 3p": 5, "the rest": 10}, "states_at_the_fermi_level_per_eV_per_atom_of_its_element": {"Pa 6d": 0.38, "Pa 5f": 1.38, "Np 6d": 0.53, "Np 5f": 0.27, "S 3p": 0.034}}, "structure": {"cell": {"a": 7.121, "b": 4.072, "c": 8.432, "beta": 105.94}, "sites": [["Cs", "1a", 0, 0, 0], ["Cs", "1e", 0.5, 0.5, 0], ["Pa", "1f", 0, 0.5, 0.5], ["Np", "1g", 0.5, 0, 0.5], ["S", "2m", 0.2249, 0, 0.6875], ["S", "2n", 0.2622, 0.5, 0.3116]], "relaxed_in": "r²SCAN+rVV10", "starting_structure": "a calculated one from the Alexandria database"}, "ground_state": {"method": "r²SCAN+rVV10", "program": "our DFT code", "energy_above_hull_meV_per_atom": 16, "magnetic_order": "antiferromagnetic", "kind_of_order_is_decided_in_this_method": false}, "notes_on_the_results": {"notes": ["Part of Pa 6d lies far down, among the s bands, which pull its lower mark down to −13.8 eV, and can pull its centre too, which comes out at −5.25 eV, so neither is given as a value.", "Part of Np 6d lies far down, among the s bands, which pull its lower mark down to −13.7 eV, and can pull its centre too, which comes out at −5.06 eV, so neither is given as a value.", "Within 1.5 eV of the Fermi level the density of states, per eV and atom and averaged over about 0.1 eV, is highest (2.18) at +1.35 eV. Unaveraged, it is under 0.002, as in a gap or a very light band, from about −0.87 to −0.42 eV.", "The remaining notes are on the crystal's structure and ground state.", "The magnetic order is undecided, since the lowest states are too close to rank with confidence."]}, "run_times": {"this_property": ["Our DFT code, r²SCAN+rVV10 single point with density of states (16 atoms, 135 k-points, 640-point k-mesh for the density of states, spin-polarised): 7.5 min on 16 vCPUs (Intel Xeon)."]}}